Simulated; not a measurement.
{"formula": "RbKFeO3", "space_group": "P-1", "property": "effective masses", "method": {"name": "r²SCAN+U without spin–orbit coupling or phonons, as the bare bands' conductivity masses, averaged over each edge's carriers at 300 K", "program": "The DFT code and BoltzTraP2 26.3.1"}, "notes": ["A carrier's mass is the harmonic mean over directions.", "The distance to the next band is the least at one k-point, among the states within 0.1 eV of the edge.", "The moments are held in their order, which a real crystal may have lost at 300 K. Another order, even of nearly the same energy, can halve or double a heavy mass.", "Values are capped at 50 mₑ. A heavier mass is only rough, and the interpolation's noise can make it far too light.", "These masses can depend strongly on the U, and with the same U two codes differed by a quarter in one of our tests. Real carriers in such a crystal may hop as small polarons, which are left out.", "Coordinates of k are in the reciprocal axes of the conventional cell.", "The remaining notes are on the crystal's structure and ground state.", "In our tests on oxides, the gap in r²SCAN with a U missed measured ones by 0.5 eV on average, and was about as often too wide as too narrow.", "r²SCAN+U can choose the wrong magnetic order, or give one to a crystal that really has none."], "caution": "Some of these results are doubtful; see the notes after them.", "values": {"electron_mass_mₑ": 3.9, "electron_masses_by_direction_mₑ": {"at 4° from a": 1.5, "at 13° from b": 9.3, "normal to the ab plane": "over 50"}, "electron_density_of_states_mass_mₑ": 7.5, "effective_density_of_conduction_states_at_300_K_per_cm3": 5.1e+20, "conduction_bottom_at": "zone-boundary point k = (0.5, 0.5, 0)", "distance_to_the_next_conduction_band_of_its_spin_eV": 1.39, "hole_mass_mₑ": 7.3, "hole_masses_by_direction_mₑ": {"along a": 2.6, "at 16° from [011]": "over 50", "at 17° from [01−1]": "over 50"}, "hole_density_of_states_mass_mₑ": 11, "effective_density_of_valence_states_at_300_K_per_cm3": 9.8e+20, "valence_top_at": "zone-boundary point k = (0.5, 0, 0.5)", "distance_to_the_next_valence_band_of_its_spin_eV": 0.25}, "structure": {"cell": {"a": 5.312, "b": 6.116, "c": 6.459, "alpha": 69.85, "beta": 84.89, "gamma": 81.8}, "sites": [["Rb", "2i", 0.238, 0.2035, 0.009], ["K", "2i", 0.2933, 0.5353, 0.3099], ["Fe", "2i", 0.2506, 0.9393, 0.596], ["O", "2i", 0.0054, 0.795, 0.5186], ["O", "2i", 0.2818, 0.7366, 0.8702], ["O", "2i", 0.4834, 0.1291, 0.6182]], "relaxed_in": "r²SCAN+U (U = 2.5 eV on Fe)", "starting_structure": "a calculated one from the Alexandria database"}, "ground_state": {"method": "r²SCAN+U", "program": "dft", "energy_above_hull_meV_per_atom": 17, "magnetic_order": "antiferromagnetic"}, "notes_on_the_results": {"notes": ["Electrons, whose edge lies at the zone-boundary point k = (0.5, 0.5, 0): 1.50 mₑ at 4° from a, 9.35 at 13° from b and 190 normal to the ab plane, with a harmonic mean of 3.85. Their density-of-states mass, with all bands and valleys, is 7.49 mₑ. At the edge's own wavevector, the next band of its spin lies 1.53 eV higher. Among the states within 0.1 eV of the edge, that vertical distance falls to about 1.39 eV.", "Holes, whose edge lies at the zone-boundary point k = (0.5, 0, 0.5): 2.62 mₑ along a, 55 at 16° from [011] and 110 at 17° from [01−1], with a harmonic mean of 7.33. Their density-of-states mass, with all bands and valleys, is 11.5 mₑ. At the edge's own wavevector, the next band of its spin lies 0.38 eV lower. Among the states within 0.1 eV of the edge, that vertical distance falls to about 0.25 eV.", "HSE06 puts the conduction bottom at zone-boundary point k = (0.5, 0.5, 0.5), so the electrons' masses may differ from these.", "The gap of these bands, 1.31 eV, is well under HSE06's, 2.48, but HSE06 can overstate the gaps of such compounds, so either may be the nearer."], "on_the_method": {"known_error": "We have no test on magnets or on bands as narrow as its electrons' and holes', whose masses depend strongly on the functional and the U, and whose real carriers often hop as small polarons."}}, "run_times": {"this_property": ["r²SCAN+U single point with band energies, 6 runs (12 atoms, 200 k-points, spin-polarised): from 26 s (bands at 309 k-points) to 80 s (bands at 141 k-points) on 16 vCPUs, summing to 4.8 min.", "BoltzTraP2, band interpolation and Boltzmann transport (12 atoms, 8 bands, 526 irreducible k-points): 10 s on 4 vCPUs (AMD EPYC).", "Together these used 78 vCPU-minutes."]}}